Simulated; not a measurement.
{"material": "amorphous Ba₀.₅Zn₀.₅O₀.₇₃N₀.₁₈ on GaN", "family": "amorphous insulators on GaN and silicon carbide", "design": {"channel": "GaN", "host": "Ba", "guest": "Zn", "share": 0.5, "nitrogen": 0.2}, "what": "one cell of amorphous Ba₀.₅Zn₀.₅O₀.₇₃N₀.₁₈", "formula": "Ba29Zn29N10O43", "method": "Quenched from the melt with the learned potential PET-MAD, which also gave the vibrations, and relaxed with its cell in r²SCAN (our DFT code). The gap with vibrations is from one snapshot, so its difference from the gap at rest is noisy. A gap is at Γ. It passes over one filled level for every 20 anions, and up to as many empty ones that are spread over fewer than ten atoms. The optical permittivity is from r²SCAN in VASP.", "check_against_measurements": {"summary": "Barriers for holes were compared with 18 photoemission values from three groups, mostly of simple oxides on GaN. A change of insulator within one group's values was 0.63 eV off, against 1.03 eV for predicting no change, but among the metal oxides alone it was hardly better than predicting no change. Barriers for electrons failed the same check (1.6 eV off, no better than no change), and oxynitrides, the interface's own dipole and the other properties are unchecked.", "properties": {"barrier for holes": {"bar": "missed, with an error in a change of 0.63 eV, where 0.5 was allowed and predicting no change gives 1.03", "least_change_taken_as_resolved": "0.65 eV"}}, "failed": {"barrier for electrons": "an error in a change of 1.63 eV, against a bar of 0.50 and 1.60 for predicting no change"}}, "known_limit": "Against 12 measured cases on GaN and SiC, ten of this method's conduction edges were within about 0.8 eV, as often high as low. MgO's was about 3 eV too low, and that of an oxide of Al and Ti 1.5 eV too high. So a change in the barrier for electrons between insulators was no better than predicting none.", "caveats": ["By our own rule, a cell is partly crystallised if its cations' strongest Bragg peak is over half a perfect crystal's. Glassy ones have 0.15 to 0.4 of it, and some lie between.", "The hybrid's gaps of these glasses can miss those of real films by about 2 eV either way. Silica's is 9.9 eV against a measured 8.9 (Afanas'ev and Stesmans, 2000), and MgO's barriers on GaN are 2.3 eV for holes and 0.1 for electrons, against a measured 1.2 and 2.8 (Supardan and colleagues, 2019)."], "quench_ps": 13.8, "partly_crystallised": false, "density_g_cm3": 5.12, "optical_permittivity_zz": 3.964, "gap_ev": {"r2scan": 1.623, "hse06": 2.492, "dielectric_dependent_pbe0": 3.223, "dielectric_dependent_pbe0_with_vibrations": 3.163}, "cations": {"Ba": {"anions_around": 5.276, "median_bond_angstrom": 2.73}, "Zn": {"anions_around": 3.31, "median_bond_angstrom": 1.963}}, "largest_force_left_ev_angstrom": 0.038, "structure_from_learned_potential": {"lattice_angstrom": [[12.985, 0.0, 0.0], [0.0, 12.985, 0.0], [0.0, 0.0, 12.985]], "sites_fractional": [["O", 0.5976, 0.1921, 0.5823], ["Ba", 0.5246, 0.168, 0.7644], ["O", 0.0024, 0.9235, 0.1932], ["N", 0.7663, 0.0795, 0.1602], ["Ba", 0.3302, 0.8981, 0.3707], ["O", 0.0355, 0.1608, 0.1221], ["Ba", 0.8062, 0.1587, 0.41], ["O", 0.4351, 0.9365, 0.0775], ["O", 0.0446, 0.316, 0.4633], ["Ba", 0.4856, 0.6324, 0.088], ["O", 0.4841, 0.95, 0.7284], ["Zn", 0.2217, 0.2596, 0.6767], ["O", 0.4872, 0.1645, 0.1585], ["Zn", 0.1031, 0.8159, 0.155], ["O", 0.8697, 0.2661, 0.2655], ["O", 0.4998, 0.5716, 0.3042], ["O", 0.3078, 0.6437, 0.1626], ["Ba", 0.6748, 0.6587, 0.2574], ["Ba", 0.5841, 0.0045, 0.2473], ["O", 0.2578, 0.9166, 0.6909], ["Zn", 0.2917, 0.9238, 0.1105], ["Ba", 0.6602, 0.2823, 0.1626], ["Ba", 0.1397, 0.5408, 0.0977], ["Zn", 0.9563, 0.6406, 0.2046], ["Ba", 0.3533, 0.9585, 0.8697], ["Zn", 0.4413, 0.2121, 0.2909], ["N", 0.9092, 0.6354, 0.7894], ["O", 0.2157, 0.357, 0.0807], ["Ba", 0.4491, 0.6582, 0.4868], ["Ba", 0.8566, 0.1466, 0.6846], ["O", 0.756, 0.4059, 0.7678], ["O", 0.3648, 0.6939, 0.9393], ["Zn", 0.8913, 0.158, 0.1661], ["O", 0.4428, 0.107, 0.4114], ["O", 0.2759, 0.7046, 0.4212], ["Zn", 0.9912, 0.5799, 0.6783], ["Zn", 0.5758, 0.4592, 0.3644], ["Zn", 0.1619, 0.4758, 0.7711], ["O", 0.6632, 0.8435, 0.1306], ["Ba", 0.7878, 0.7356, 0.9432], ["O", 0.8236, 0.2895, 0.5552], ["Ba", 0.6577, 0.3858, 0.6012], ["Ba", 0.7501, 0.1146, 0.9381], ["N", 0.2267, 0.1678, 0.5674], ["O", 0.9735, 0.4859, 0.1989], ["Zn", 0.9302, 0.3833, 0.5478], ["N", 0.0909, 0.7047, 0.2485], ["Ba", 0.1546, 0.4787, 0.4999], ["Ba", 0.0125, 0.9875, 0.0142], ["O", 0.9789, 0.0857, 0.5135], ["O", 0.2908, 0.24, 0.3115], ["O", 0.1261, 0.5467, 0.9001], ["O", 0.6384, 0.5572, 0.9103], ["Ba", 0.8383, 0.4507, 0.3329], ["Zn", 0.8218, 0.3409, 0.8951], ["O", 0.372, 0.1494, 0.9373], ["Zn", 0.644, 0.4728, 0.0371], ["N", 0.2014, 0.3402, 0.7848], ["O", 0.5736, 0.0286, 0.9416], ["Zn", 0.4001, 0.8563, 0.6453], ["N", 0.7276, 0.4965, 0.1573], ["O", 0.6753, 0.5332, 0.4478], ["Zn", 0.7649, 0.949, 0.0932], ["Ba", 0.8443, 0.8808, 0.3064], ["Zn", 0.5671, 0.887, 0.0169], ["O", 0.1434, 0.5893, 0.6787], ["Ba", 0.8312, 0.6697, 0.5179], ["Ba", 0.0776, 0.3321, 0.2589], ["Ba", 0.3737, 0.3607, 0.9216], ["N", 0.5437, 0.3166, 0.3476], ["O", 0.462, 0.8498, 0.5072], ["O", 0.1998, 0.4918, 0.3135], ["Zn", 0.54, 0.2239, 0.4586], ["O", 0.7006, 0.0422, 0.7465], ["O", 0.4917, 0.445, 0.0619], ["Ba", 0.1784, 0.7648, 0.5731], ["Zn", 0.6242, 0.4167, 0.8527], ["Ba", 0.2691, 0.1767, 0.1144], ["Zn", 0.2281, 0.0235, 0.6003], ["O", 0.7079, 0.9837, 0.3959], ["O", 0.6024, 0.8155, 0.8907], ["Zn", 0.0212, 0.9477, 0.5029], ["Zn", 0.4744, 0.0921, 0.0306], ["N", 0.1873, 0.8493, 0.0321], ["O", 0.9157, 0.4389, 0.9592], ["O", 0.3648, 0.7135, 0.6762], ["O", 0.2535, 0.0042, 0.2225], ["O", 0.8385, 0.9257, 0.9715], ["O", 0.1746, 0.9569, 0.4736], ["Ba", 0.0924, 0.0533, 0.2968], ["Ba", 0.5059, 0.6684, 0.8077], ["Ba", 0.5969, 0.9885, 0.555], ["Zn", 0.6141, 0.9418, 0.8117], ["N", 0.9559, 0.5244, 0.5457], ["Zn", 0.0845, 0.1895, 0.5188], ["O", 0.8561, 0.6762, 0.3158], ["O", 0.6867, 0.3221, 0.9636], ["N", 0.972, 0.8165, 0.4782], ["O", 0.9006, 0.2178, 0.8583], ["Ba", 0.2077, 0.7124, 0.8265], ["Ba", 0.367, 0.4336, 0.2334], ["O", 0.9339, 0.6424, 0.0496], ["Zn", 0.2795, 0.7365, 0.054], ["Ba", 0.0626, 0.307, 0.9424], ["Zn", 0.822, 0.526, 0.7835], ["Zn", 0.8606, 0.4966, 0.0889], ["Zn", 0.9782, 0.5771, 0.9149], ["Zn", 0.2227, 0.6409, 0.2965], ["Zn", 0.0346, 0.7548, 0.3676], ["Zn", 0.3091, 0.1754, 0.4438], ["O", 0.5174, 0.362, 0.773]]}, "structure_after_r2scan": {"lattice_angstrom": [[12.959, -0.105, 0.426], [-0.105, 12.955, -0.107], [0.426, -0.107, 12.972]], "sites_fractional": [["O", 0.6097, 0.2016, 0.5809], ["Ba", 0.5324, 0.1706, 0.7716], ["O", 0.9958, 0.9353, 0.2057], ["N", 0.7701, 0.0838, 0.1551], ["Ba", 0.317, 0.8805, 0.3833], ["O", 0.0474, 0.1641, 0.1255], ["Ba", 0.7995, 0.1621, 0.4027], ["O", 0.4444, 0.8949, 0.1079], ["O", 0.0565, 0.3094, 0.465], ["Ba", 0.4733, 0.6868, 0.1137], ["O", 0.4794, 0.9449, 0.7342], ["Zn", 0.2242, 0.2444, 0.6735], ["O", 0.4949, 0.1829, 0.1553], ["Zn", 0.0968, 0.8271, 0.1707], ["O", 0.8686, 0.2714, 0.258], ["O", 0.4934, 0.5781, 0.303], ["O", 0.2933, 0.6607, 0.1645], ["Ba", 0.6748, 0.6644, 0.2586], ["Ba", 0.5729, 0.0138, 0.2434], ["O", 0.2472, 0.8932, 0.6932], ["Zn", 0.3014, 0.928, 0.1373], ["Ba", 0.6808, 0.2847, 0.1482], ["Ba", 0.1416, 0.544, 0.0916], ["Zn", 0.9521, 0.638, 0.1992], ["Ba", 0.3691, 0.9421, 0.8972], ["Zn", 0.4523, 0.2354, 0.2941], ["N", 0.9141, 0.6187, 0.7868], ["O", 0.2261, 0.3605, 0.0798], ["Ba", 0.4387, 0.653, 0.4993], ["Ba", 0.8364, 0.1837, 0.6716], ["O", 0.7726, 0.3739, 0.7584], ["O", 0.3615, 0.7194, 0.9408], ["Zn", 0.8989, 0.1574, 0.1609], ["O", 0.4538, 0.1194, 0.4107], ["O", 0.2574, 0.6897, 0.4329], ["Zn", 0.9907, 0.563, 0.6701], ["Zn", 0.5656, 0.4683, 0.3653], ["Zn", 0.1663, 0.4633, 0.76], ["O", 0.669, 0.8405, 0.1324], ["Ba", 0.7992, 0.7311, 0.9409], ["O", 0.8184, 0.3194, 0.5185], ["Ba", 0.654, 0.3997, 0.605], ["Ba", 0.7671, 0.0822, 0.9198], ["N", 0.2238, 0.148, 0.5658], ["O", 0.9662, 0.4837, 0.1898], ["Zn", 0.9407, 0.3961, 0.526], ["N", 0.0781, 0.7072, 0.2517], ["Ba", 0.1757, 0.4719, 0.4909], ["Ba", 0.0271, 0.9916, 0.0167], ["O", 0.9668, 0.0908, 0.512], ["O", 0.3026, 0.2552, 0.3181], ["O", 0.1337, 0.5329, 0.8951], ["O", 0.6816, 0.5371, 0.8889], ["Ba", 0.8214, 0.4514, 0.3302], ["Zn", 0.8261, 0.3175, 0.8902], ["O", 0.385, 0.1622, 0.9416], ["Zn", 0.6305, 0.5059, 0.0364], ["N", 0.2087, 0.3294, 0.7824], ["O", 0.5687, 0.0213, 0.9481], ["Zn", 0.3957, 0.8436, 0.6573], ["N", 0.7188, 0.5018, 0.1457], ["O", 0.6563, 0.5487, 0.4534], ["Zn", 0.7769, 0.9469, 0.0998], ["Ba", 0.8318, 0.8849, 0.3158], ["Zn", 0.5798, 0.889, 0.0218], ["O", 0.1514, 0.5748, 0.6708], ["Ba", 0.8181, 0.6616, 0.532], ["Ba", 0.0719, 0.3382, 0.2566], ["Ba", 0.3647, 0.3731, 0.912], ["N", 0.5646, 0.3232, 0.3469], ["O", 0.4484, 0.8456, 0.5109], ["O", 0.1956, 0.4937, 0.299], ["Zn", 0.5493, 0.2323, 0.4604], ["O", 0.6948, 0.0396, 0.7385], ["O", 0.4854, 0.5084, 0.0203], ["Ba", 0.1301, 0.7544, 0.5711], ["Zn", 0.637, 0.3896, 0.8591], ["Ba", 0.2767, 0.1814, 0.1231], ["Zn", 0.2193, 0.0035, 0.6064], ["O", 0.6903, 0.989, 0.3904], ["O", 0.6095, 0.8119, 0.8909], ["Zn", 0.9966, 0.9481, 0.509], ["Zn", 0.4993, 0.1308, 0.0199], ["N", 0.1902, 0.8763, 0.053], ["O", 0.9083, 0.4275, 0.9505], ["O", 0.3933, 0.6971, 0.6946], ["O", 0.2688, 0.0151, 0.2498], ["O", 0.8573, 0.914, 0.9768], ["O", 0.1528, 0.9419, 0.4859], ["Ba", 0.0925, 0.0577, 0.3067], ["Ba", 0.5127, 0.6419, 0.8352], ["Ba", 0.5769, 0.9961, 0.5508], ["Zn", 0.6105, 0.9319, 0.8029], ["N", 0.9747, 0.5382, 0.526], ["Zn", 0.0853, 0.183, 0.5249], ["O", 0.852, 0.6742, 0.32], ["O", 0.6813, 0.2743, 0.9429], ["N", 0.9401, 0.8175, 0.486], ["O", 0.9146, 0.2013, 0.8521], ["Ba", 0.2251, 0.7054, 0.8086], ["Ba", 0.3665, 0.4478, 0.2158], ["O", 0.9388, 0.6356, 0.0431], ["Zn", 0.2673, 0.7529, 0.0534], ["Ba", 0.0632, 0.3027, 0.9433], ["Zn", 0.8144, 0.5101, 0.807], ["Zn", 0.8588, 0.4974, 0.0808], ["Zn", 0.9869, 0.5674, 0.9047], ["Zn", 0.2045, 0.6453, 0.3006], ["Zn", 0.0002, 0.7441, 0.3717], ["Zn", 0.3123, 0.1719, 0.4404], ["O", 0.5235, 0.3708, 0.7759]]}, "run_times": ["r²SCAN and HSE06 on the channel's crystal in our DFT code (4 atoms): 11 s on 16 vCPUs (Intel Xeon).", "melt, quench and vibrations of the glass with PET-MAD, 6 runs (111 atoms): 1,650 to 3,143 s each on 4 vCPUs (AMD EPYC).", "r²SCAN relaxation of the glass in our DFT code, 6 runs (111 atoms): 178 to 2,429 s each on 16 vCPUs (AMD EPYC, Intel Xeon).", "levels of the glass in our DFT code, once with HSE06 and twice with dielectric-dependent PBE0, 6 runs (111 atoms): 497 to 896 s each on 16 vCPUs (AMD EPYC).", "melt and quench of the insulator on the channel with PET-MAD, 10 runs (291 atoms): 720 to 1,824 s each on 16 vCPUs (AMD EPYC, Intel Xeon).", "r²SCAN relaxation of the stack in our DFT code, 10 runs (381 atoms): 644 to 1,978 s each on 16 vCPUs (AMD EPYC, Intel Xeon)."]}